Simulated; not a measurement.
{"material": "Au(111) on NaF(001) (rock salt structure)", "family": "metal films on oxides and halides", "design": {"metal": "Au(111)", "substrate": "NaF(001)"}, "interface": "Au(111) on NaF(001) (rock salt structure)", "metal_structure": "fcc", "model": "A clean film on a clean face, at 0 K. It is strained to a common cell with at least six of its atoms to a layer, and never to a smaller one or a multiple of that, even where the two lattices match, so it usually meets the face at many different sites. The work of adhesion is the work to part them, or twice the metal's surface energy if that is less. The contact angle follows from it by the Young–Dupré equation.", "method": "r²SCAN+rVV10 with PAW, in the DFT code. The learned potential PET-MAD searched for the face's reconstruction and the film's placing, and DFT relaxed the lowest that it found, with the ceramic's lower half held and the film's outer layers rigid. There is no dipole correction. Each material's crystal, the ceramic's surface energy and the metal's were calculated once beforehand, and aren't among this design's timed runs. The crystals are from the DFT code, and a surface energy whose method isn't given above is from the DFT code.", "check_against_measurements": {"summary": "The work of adhesion was compared with published wetting, mostly read at second hand (Harding 1970, Ogino 1973, Li 1992, Gladkikh 2015, and others). Nearly all is of liquid drops, whose works were divided by 0.78, the median ratio of the liquids' measured tensions to the calculated surface energies. On 46 pairs, changes were 0.73 J/m² off, against 0.84 for predicting none, but changes of substrate alone were no better than predicting none, and Fe, Co and Ni on silica came out about 1 J/m² too low. So the least change is supported only for a change of metal. A single contact angle, fitted to all pairs, does better, at 0.60. Pairs that reacted in the laboratory were left out, though some are allowed here, such as Ti on MgO. The angle was not scored, and the height and the barrier are unchecked. Three pairs that were found later, on Y₂O₃ and BaTiO₃, were missed by 0.4 to 0.6 J/m², and leave those figures nearly as they are. Only 16 of the listed crystals were compared, so the rest are unchecked, as are films of Sb, Bi and compounds.", "properties": {"work of adhesion": {"bar": "missed, with an error in a change of 0.73 J/m² where at most 0.45 was allowed, and 73% of signs right where 80% were needed", "least_change_taken_as_resolved": "0.8 J/m²"}}, "failed": {"a work of adhesion's change between two substrates": "an error in a change of 0.68 J/m², against a bar of 0.45 and 0.60 for predicting no change"}}, "work_of_adhesion_J_per_m2": 0.39, "work_to_part_J_per_m2": 0.39, "work_to_part_before_sides_relax_J_per_m2": 0.4, "work_to_part_by_PET_MAD_J_per_m2": 0.11, "given_back_as_sides_relax_J_per_m2": {"film": 0.0, "ceramic": 0.0}, "contact_angle_degrees": 133, "metal_surface_energy_J_per_m2": 1.22, "ceramic_surface_energy_mean_of_both_faces_J_per_m2": 0.44, "first_layer_above_highest_ceramic_atom_angstrom": 2.99, "first_layer_to_nearest_ceramic_atom": {"Au–F": {"least_angstrom": 2.91, "mean_angstrom": 3.28, "film_atoms": 15, "film_atoms_near_the_least": 5, "near_means_within_angstrom": 0.35}, "Au–Na": {"least_angstrom": 3.14, "mean_angstrom": 3.3, "film_atoms": 15, "film_atoms_near_the_least": 13, "near_means_within_angstrom": 0.35}}, "in_the_top_angstrom_of_a_cell_of_the_bare_face": "1 F and 1 Na", "area_angstrom2": 104.5, "film_principal_strains": [-0.003, -0.0406], "angle_as_laid_between_film_shortest_in_plane_bond_and_face_shortest_repeat_degrees": 4.4, "k_mesh": [3, 3, 1], "electron_barrier_with_HSE06_edges_eV": 4.99, "ceramic_HSE06_gap_on_its_mesh_eV": 8.72, "barrier_range_over_the_middle_atoms_eV": 0.08, "barrier_definition": "The bulk's HSE06 conduction edge, lined up on the electrostatic potential at the slab's middle atoms, less the slab's r²SCAN+rVV10 Fermi level. The range is the span of those atoms' line-ups. That span is between single sites of a thin, relaxed slab, and isn't the mean's error. In 173 test designs the innermost atoms alone moved the mean by at most about 0.25 eV.", "structure_relaxed_by_PET_MAD": {"cell_angstrom": [[3.232, 9.696, 0.0], [-9.696, 3.232, 0.0], [0.0, 0.0, 28.578]], "elements": ["F", "F", "F", "F", "F", "F", "F", "F", "F", "F", "Na", "Na", "Na", "Na", "Na", "Na", "Na", "Na", "Na", "Na", "F", "F", "F", "F", "F", "F", "F", "F", "F", "F", "Na", "Na", "Na", "Na", "Na", "Na", "Na", "Na", "Na", "Na", "F", "F", "F", "F", "F", "F", "F", "F", "F", "F", "Na", "Na", "Na", "Na", "Na", "Na", "Na", "Na", "Na", "Na", "F", "F", "F", "F", "F", "F", "F", "F", "F", "F", "Na", "Na", "Na", "Na", "Na", "Na", "Na", "Na", "Na", "Na", "Au", "Au", "Au", "Au", "Au", "Au", "Au", "Au", "Au", "Au", "Au", "Au", "Au", "Au", "Au", "Au", "Au", "Au", "Au", "Au", "Au", "Au", "Au", "Au", "Au", "Au", "Au", "Au", "Au", "Au", "Au", "Au", "Au", "Au", "Au", "Au", "Au", "Au", "Au", "Au", "Au", "Au", "Au", "Au", "Au", "Au", "Au", "Au", "Au", "Au", "Au", "Au", "Au", "Au", "Au", "Au", "Au", "Au", "Au", "Au"], "positions_angstrom": [[-4.846, 4.845, 5.5], [-4.846, 8.077, 5.5], [-4.846, 11.308, 5.5], [-1.614, 4.845, 5.5], [-1.614, 8.077, 5.5], [-1.614, 11.308, 5.5], [-8.078, 4.845, 5.5], [-8.078, 8.077, 5.5], [1.618, 8.077, 5.5], [-1.614, 1.613, 5.5], [-6.463, 3.228, 5.533], [-6.463, 6.46, 5.533], [-6.463, 9.692, 5.533], [-3.231, 3.228, 5.533], [-3.231, 6.46, 5.533], [-3.231, 9.692, 5.533], [-6.463, 12.924, 5.533], [0.001, 3.228, 5.533], [0.001, 6.46, 5.533], [0.001, 9.692, 5.533], [-6.464, 3.232, 7.819], [-6.464, 6.464, 7.819], [-6.464, 9.696, 7.819], [-3.232, 3.232, 7.819], [-3.232, 6.464, 7.819], [-3.232, 9.696, 7.819], [0.0, 0.0, 7.819], [-0.0, 3.232, 7.819], [-0.0, 6.464, 7.819], [-0.0, 9.696, 7.819], [-4.848, 4.848, 7.819], [-4.848, 8.08, 7.819], [-4.848, 11.312, 7.819], [-1.616, 4.848, 7.819], [-1.616, 8.08, 7.819], [-4.848, 1.616, 7.819], [-8.08, 4.848, 7.819], [1.616, 4.848, 7.819], [1.616, 8.08, 7.819], [-1.616, 1.616, 7.819], [-4.85, 4.851, 10.129], [-4.851, 8.083, 10.132], [-4.849, 11.313, 10.134], [-1.613, 4.848, 10.122], [-1.615, 8.082, 10.121], [-4.847, 1.619, 10.123], [-8.078, 4.849, 10.135], [1.622, 4.85, 10.134], [1.621, 8.08, 10.132], [-1.612, 1.616, 10.125], [-6.464, 3.232, 10.131], [-6.464, 6.464, 10.137], [-6.464, 9.697, 10.139], [-3.232, 3.233, 10.126], [-3.232, 6.464, 10.125], [-3.231, 9.696, 10.126], [0.001, -0.0, 10.135], [0.0, 3.232, 10.129], [-0.001, 6.464, 10.127], [-0.001, 9.695, 10.125], [-6.46, 3.238, 12.456], [-6.46, 6.471, 12.481], [-6.46, 9.698, 12.49], [-3.228, 3.234, 12.439], [-3.228, 6.464, 12.432], [-3.228, 9.701, 12.436], [0.004, -0.002, 12.472], [0.003, 3.23, 12.448], [-0.001, 6.465, 12.437], [0.001, 9.699, 12.434], [-4.842, 4.849, 12.437], [-4.84, 8.082, 12.439], [-4.842, 11.313, 12.446], [-1.615, 4.848, 12.429], [-1.615, 8.08, 12.428], [-4.844, 1.618, 12.429], [-8.079, 4.849, 12.446], [1.613, 4.85, 12.443], [1.61, 8.081, 12.442], [-1.617, 1.618, 12.427], [-8.523, 13.962, 15.691], [-8.737, 11.162, 15.693], [-5.723, 18.062, 15.68], [-5.939, 15.265, 15.655], [-10.885, 15.484, 15.68], [-11.1, 12.68, 15.675], [-11.323, 9.874, 15.684], [-8.312, 16.767, 15.685], [-13.26, 16.979, 15.64], [-13.473, 14.183, 15.666], [-13.687, 11.389, 15.676], [-10.673, 18.287, 15.683], [-6.151, 12.464, 15.623], [-16.063, 12.89, 15.61], [-13.048, 19.78, 15.616], [-7.583, 15.331, 18.21], [-7.796, 12.529, 18.207], [-8.011, 9.727, 18.203], [-4.998, 16.621, 18.194], [-9.96, 16.839, 18.218], [-10.174, 14.037, 18.216], [-10.388, 11.237, 18.215], [-7.37, 18.132, 18.214], [-12.333, 18.347, 18.191], [-12.547, 15.547, 18.203], [-12.762, 12.746, 18.211], [-9.746, 19.64, 18.216], [-14.912, 17.051, 18.185], [-15.132, 14.251, 18.179], [-15.349, 11.451, 18.18], [-6.662, 16.707, 20.711], [-6.877, 13.906, 20.711], [-7.093, 11.104, 20.711], [-7.308, 8.304, 20.711], [-9.032, 18.215, 20.711], [-9.247, 15.414, 20.711], [-9.463, 12.613, 20.711], [-9.678, 9.812, 20.711], [-11.402, 19.723, 20.711], [-11.617, 16.922, 20.711], [-11.833, 14.121, 20.711], [-12.048, 11.32, 20.711], [-13.987, 18.43, 20.711], [-14.203, 15.629, 20.711], [-14.418, 12.828, 20.711], [-8.529, 13.977, 23.078], [-8.744, 11.176, 23.078], [-5.728, 18.071, 23.078], [-5.944, 15.27, 23.078], [-10.899, 15.486, 23.078], [-11.115, 12.685, 23.078], [-11.33, 9.884, 23.078], [-8.314, 16.778, 23.078], [-13.269, 16.994, 23.078], [-13.485, 14.193, 23.078], [-13.7, 11.392, 23.078], [-10.684, 18.287, 23.078], [-6.159, 12.469, 23.078], [-16.07, 12.9, 23.078], [-13.054, 19.795, 23.078]]}, "structure_relaxed_by_DFT": {"cell_angstrom": [[3.232, 9.696, 0.0], [-9.696, 3.232, 0.0], [0.0, 0.0, 28.578]], "elements": ["F", "F", "F", "F", "F", "F", "F", "F", "F", "F", "Na", "Na", "Na", "Na", "Na", "Na", "Na", "Na", "Na", "Na", "F", "F", "F", "F", "F", "F", "F", "F", "F", "F", "Na", "Na", "Na", "Na", "Na", "Na", "Na", "Na", "Na", "Na", "F", "F", "F", "F", "F", "F", "F", "F", "F", "F", "Na", "Na", "Na", "Na", "Na", "Na", "Na", "Na", "Na", "Na", "F", "F", "F", "F", "F", "F", "F", "F", "F", "F", "Na", "Na", "Na", "Na", "Na", "Na", "Na", "Na", "Na", "Na", "Au", "Au", "Au", "Au", "Au", "Au", "Au", "Au", "Au", "Au", "Au", "Au", "Au", "Au", "Au", "Au", "Au", "Au", "Au", "Au", "Au", "Au", "Au", "Au", "Au", "Au", "Au", "Au", "Au", "Au", "Au", "Au", "Au", "Au", "Au", "Au", "Au", "Au", "Au", "Au", "Au", "Au", "Au", "Au", "Au", "Au", "Au", "Au", "Au", "Au", "Au", "Au", "Au", "Au", "Au", "Au", "Au", "Au", "Au", "Au"], "positions_angstrom": [[-4.846, 4.845, 5.5], [-4.846, 8.077, 5.5], [-4.846, 11.308, 5.5], [-1.614, 4.845, 5.5], [-1.614, 8.077, 5.5], [-1.614, 11.308, 5.5], [-8.078, 4.845, 5.5], [-8.078, 8.077, 5.5], [1.618, 8.077, 5.5], [-1.614, 1.613, 5.5], [-6.463, 3.228, 5.533], [-6.463, 6.46, 5.533], [-6.463, 9.692, 5.533], [-3.231, 3.228, 5.533], [-3.231, 6.46, 5.533], [-3.231, 9.692, 5.533], [-6.463, 12.924, 5.533], [0.001, 3.228, 5.533], [0.001, 6.46, 5.533], [0.001, 9.692, 5.533], [-6.464, 3.232, 7.819], [-6.464, 6.464, 7.819], [-6.464, 9.696, 7.819], [-3.232, 3.232, 7.819], [-3.232, 6.464, 7.819], [-3.232, 9.696, 7.819], [0.0, 0.0, 7.819], [0.0, 3.232, 7.819], [0.0, 6.464, 7.819], [0.0, 9.696, 7.819], [-4.848, 4.848, 7.819], [-4.848, 8.08, 7.819], [-4.848, 11.312, 7.819], [-1.616, 4.848, 7.819], [-1.616, 8.08, 7.819], [-4.848, 1.616, 7.819], [-8.08, 4.848, 7.819], [1.616, 4.848, 7.819], [1.616, 8.08, 7.819], [-1.616, 1.616, 7.819], [-4.852, 4.85, 10.107], [-4.852, 8.081, 10.108], [-4.851, 11.312, 10.109], [-1.614, 4.846, 10.105], [-1.616, 8.08, 10.105], [-4.85, 1.617, 10.106], [-8.079, 4.848, 10.11], [1.62, 4.848, 10.11], [1.621, 8.079, 10.108], [-1.612, 1.614, 10.107], [-6.463, 3.231, 10.102], [-6.464, 6.463, 10.104], [-6.464, 9.696, 10.105], [-3.232, 3.232, 10.103], [-3.231, 6.463, 10.102], [-3.231, 9.695, 10.101], [0.0, 0.001, 10.104], [-0.0, 3.233, 10.102], [-0.001, 6.465, 10.101], [-0.001, 9.696, 10.102], [-6.468, 3.239, 12.393], [-6.466, 6.472, 12.41], [-6.462, 9.696, 12.418], [-3.233, 3.232, 12.385], [-3.234, 6.462, 12.384], [-3.235, 9.697, 12.382], [0.005, -0.007, 12.409], [0.005, 3.225, 12.392], [0.002, 6.462, 12.381], [-0.0, 9.697, 12.383], [-4.847, 4.84, 12.383], [-4.843, 8.076, 12.381], [-4.843, 11.311, 12.382], [-1.615, 4.854, 12.385], [-1.616, 8.08, 12.387], [-4.849, 1.61, 12.386], [-8.079, 4.848, 12.383], [1.612, 4.848, 12.382], [1.611, 8.084, 12.381], [-1.617, 1.623, 12.382], [-8.556, 14.021, 15.451], [-8.771, 11.223, 15.446], [-5.753, 18.122, 15.423], [-5.968, 15.324, 15.38], [-10.917, 15.543, 15.428], [-11.135, 12.737, 15.418], [-11.352, 9.93, 15.422], [-8.338, 16.822, 15.439], [-13.289, 17.039, 15.375], [-13.502, 14.243, 15.411], [-13.715, 11.446, 15.433], [-10.699, 18.344, 15.437], [-6.184, 12.522, 15.34], [-16.092, 12.949, 15.326], [-13.074, 19.84, 15.34], [-7.591, 15.352, 17.899], [-7.804, 12.55, 17.895], [-8.021, 9.748, 17.887], [-5.008, 16.64, 17.875], [-9.972, 16.86, 17.908], [-10.188, 14.059, 17.905], [-10.401, 11.258, 17.902], [-7.38, 18.154, 17.901], [-12.348, 18.368, 17.878], [-12.561, 15.569, 17.893], [-12.775, 12.769, 17.902], [-9.757, 19.663, 17.907], [-14.925, 17.07, 17.864], [-15.147, 14.27, 17.859], [-15.365, 11.471, 17.865], [-6.641, 16.666, 20.318], [-6.856, 13.865, 20.318], [-7.072, 11.064, 20.318], [-7.287, 8.263, 20.318], [-9.011, 18.174, 20.318], [-9.226, 15.373, 20.318], [-9.442, 12.572, 20.318], [-9.657, 9.771, 20.318], [-11.381, 19.682, 20.318], [-11.596, 16.882, 20.318], [-11.812, 14.08, 20.318], [-12.027, 11.28, 20.318], [-13.966, 18.39, 20.318], [-14.182, 15.589, 20.318], [-14.397, 12.788, 20.318], [-8.508, 13.937, 22.686], [-8.724, 11.136, 22.686], [-5.707, 18.031, 22.686], [-5.923, 15.23, 22.686], [-10.878, 15.445, 22.686], [-11.094, 12.644, 22.686], [-11.309, 9.843, 22.686], [-8.293, 16.738, 22.686], [-13.248, 16.953, 22.686], [-13.464, 14.152, 22.686], [-13.679, 11.351, 22.686], [-10.663, 18.246, 22.686], [-6.138, 12.429, 22.686], [-16.049, 12.86, 22.686], [-13.033, 19.754, 22.686]]}, "run_times": ["search of a film's placings with PET-MAD (140 atoms): 88 s on 16 vCPUs (AMD EPYC).", "r²SCAN+rVV10 relaxation of a slab, 5 runs (60 to 140 atoms): 40 to 524 s each on 16 vCPUs (AMD EPYC).", "r²SCAN+rVV10 relaxation of a joined cell (140 atoms): 493 s on 16 vCPUs (Intel Xeon).", "r²SCAN+rVV10 relaxation of a bare slab, 2 runs (80 atoms): 49 to 88 s each on 16 vCPUs (AMD EPYC).", "r²SCAN+rVV10 relaxation of a bare film in the DFT code, 2 runs (60 atoms): 77 to 136 s each on 16 vCPUs (AMD EPYC).", "r²SCAN+rVV10 single point of a crystal (2 atoms): 7 s on 16 vCPUs (Intel Xeon).", "HSE06 single point of a crystal (2 atoms): 13 s on 16 vCPUs (Intel Xeon).", "r²SCAN+rVV10 single point of a joined cell (140 atoms): 96 s on 16 vCPUs (AMD EPYC)."]}